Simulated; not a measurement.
{"formula": "CdGaSbSe", "space_group": "R3m", "property": "point defect", "of": {"defect": "In on Cd's site"}, "method": {"name": "r²SCAN+rVV10 supercell at one k-point, searched from several starting structures in PBEsol, corrected for its size, and set against HSE06's band edges", "program": "VASP 6.6.1, with our DFT code for the band edges and the permittivity, and pydefect 0.10.1 for the correction"}, "notes": ["Charges from +1 to −1 were calculated, in a supercell of 48 atoms whose images lie 11.4 Å apart. There, at one mean-value k-point, away from Γ, VASP relaxed eleven defect structures with PBEsol, and then, with r²SCAN+rVV10, the best at each charge that the defect held. A relaxation stops, often at its first step in the second functional, once it is predicted to gain under 4 meV more in the first or 8 meV in the second, and that gain is counted. One that runs out of steps may have up to 50 meV left. The size correction (after Kumagai and Oba) uses a static permittivity of 12.5 to 12.9 by axis.", "Only the nearest neighbours are listed, so longer bonds may be left out.", "The remaining notes are on the crystal's structure and ground state.", "Without spin–orbit coupling, a narrow gap in r²SCAN+rVV10 of a compound of Sb, Te, Hg or Tl can be too wide as well as too narrow.", "With spin–orbit coupling a gap in r²SCAN+rVV10 is usually too narrow, so it needn't be nearer the real one than the gap without."], "values": {"host_band_gap_eV": 0.97, "stable_charges": [1, 0], "transition_levels": [{"charges": "+1/0", "above_valence_band_eV": 0.96, "below_conduction_band_eV": 0.01, "kind": "shallow donor"}], "formation_energy_with_fermi_level_at_valence_band_top_eV": {"+1": -0.25, "0": 0.71, "-1": 2.27}, "formation_energy_with_fermi_level_in_mid_gap_eV": 0.23, "growth_for_these_energies": {"favours_the_defect": "most", "chemical_potentials_from_elements_at_0_K_eV": {"In": 0.0, "Cd": -0.11}, "in_equilibrium_with": ["the phases into which the crystal would decompose, in its place", "solid CdSe from the Materials Project", "solid GaSb from the Materials Project", "solid GaSe from the Materials Project", "solid InSb from the Materials Project"]}}, "structure": {"cell": {"a": 4.305, "c": 21.238}, "sites": [["Cd", "3a", 0, 0, 0], ["Ga", "3a", 0, 0, 0.4956], ["Sb", "3a", 0, 0, 0.8692], ["Se", "3a", 0, 0, 0.3799]], "relaxed_in": "r²SCAN+rVV10", "starting_structure": "a guess, made by putting other elements into a structure that a learned potential had relaxed, and scaling its cell"}, "ground_state": {"method": "r²SCAN+rVV10", "program": "our DFT code", "energy_above_hull_meV_per_atom": 13, "magnetic_order": "none"}, "notes_on_the_results": {"notes": ["Aligned by the mean electrostatic potential, HSE06's valence-band top lies 0.16 eV below r²SCAN+rVV10's, and its conduction-band bottom 0.22 eV above r²SCAN+rVV10's, whose gap is 0.59 eV with the supercell's settings. These values leave out spin–orbit coupling, which narrows the ground state's gap by 0.20 eV. Unless it is said below, a deep level stays put while those edges move, so its depth changes by that edge's shift.", "The level (+1/0) is shallow: no deeper state of its electron was found by a search that began in PBEsol, and a hydrogen-like model with a calculated band mass of 0.088 free-electron masses binds it by under 0.01 eV. No negative state was found to be stable in the gap (though the crossing (+1/−1) lies only 0.30 eV inside the conduction band).", "At a charge of +1, it has 3 Se at 2.67 Å and 1 Sb at 2.82 Å, where Cd had 3 Se at 2.68 Å and 1 Sb at 2.78 Å.", "At a charge of −1 it or the atoms near it can rearrange, but the best such structure that was found misses being stable by 0.60 eV where it comes nearest: it has 3 Se at 2.88 to 2.93 Å and 1 Sb at 3.13 Å, where Cd had 3 Se at 2.68 Å and 1 Sb at 2.78 Å, and lies 0.7 Å off the site.", "These energies put the crystal 13 meV per atom above its competing phases of other formulas, which is within the functional's error, so it is taken as level with them, which narrows the chemical potentials' range or fixes them.", "With the Fermi level less than 0.25 eV above the valence-band top its energy is below zero, so it would form until it had pushed the Fermi level back."], "on_the_method": {"known_error": "Twenty donors' levels were 0.15 eV from measured ones on average, but the seven deeper than 0.1 eV were 0.4 off and the worst 1.4; formation energies were 0.5 eV off for Schottky and Frenkel pairs, nearly all in halides, and a like calculation of neutral oxygen vacancies was 0.8 eV off."}}, "run_times": {"this_property": ["Our DFT code, r²SCAN single point, 2 runs (4 atoms): 6 s (108 k-points) and 8 s (392 k-points) on 4 vCPUs (AMD EPYC).", "Our DFT code, r²SCAN single point with band energies, 4 runs (4 atoms, 196 k-points): from 7 s (bands at 21 k-points) to 24 s (bands at 150 k-points) on 4 vCPUs (AMD EPYC), summing to 47 s.", "Our DFT code, HSE06 single point with band energies (4 atoms, 196 k-points, bands at 3 k-points): 65 s on 16 vCPUs (AMD EPYC).", "Our DFT code, r²SCAN single point with band energies (4 atoms, 196 k-points, bands at 4 k-points): 8 s on 4 vCPUs (AMD EPYC).", "Our DFT code, r²SCAN DFPT Γ-point phonons, permittivity and Born charges with their ground state (4 atoms, 392 k-points, further k-points of its own for the field's response): 49 s on 16 vCPUs (AMD EPYC).", "pydefect, finite-size charge corrections, 10 runs: 2 s each on 4 vCPUs (AMD EPYC), summing to 20 s.", "Its runs, timed or not, include those on the perfect crystal, and any on an element, but not those behind its hull of competing phases."]}}